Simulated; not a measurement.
{"formula": "KNi4(PO4)3", "space_group": "Pnnm", "property": "electric field gradients and quadrupole couplings", "method": {"name": "r²SCAN+U (U = 2.4 eV on Ni)", "program": "our DFT code", "known_error": "In our tests on 74 crystals, none a known magnet or with a U, 83 quadrupole couplings lay typically 10% from the measured ones, but small ones can be far off, and in four salts with nearly degenerate d orbitals Fe's Mössbauer splittings were mostly 1.6 to 3 times too large."}, "notes": ["The gradients are for atoms at rest. Vzz is the tensor's principal value of largest size. A coupling is the size of eQVzz/h, for the isotope's tabulated quadrupole moment Q (Stone, IAEA, INDC(NDS)-0833, 2021). A site's number counts its element's sites in the structure's order.", "The gradients are those of the magnetic state, whose order, uneven filling of the orbitals or slight distortion can give a site a gradient or an asymmetry that the structure's symmetry forbids. Where it makes a site's atoms differ, the largest is given. An NQR line leaves out the hyperfine field of that order, which would split it.", "The remaining notes are on the crystal's structure and ground state.", "In our tests on oxides of divalent Mn or Ni, the gap in r²SCAN with a U was mostly too narrow, by up to 1.8 eV.", "r²SCAN+U can choose the wrong magnetic order, or give one to a crystal that really has none."], "caution": "Some of these results are doubtful; see the notes after them.", "values": {"sites": {"K": {"Vzz_1e21_V_per_m2": 2.6, "asymmetry": 0.63, "Vzz_axis": "at 58° to its shortest bond (to O)", "isotope": "39K", "quadrupole_coupling_size_MHz": 3.8, "highest_NQR_line_MHz": 2.02}, "Ni1": {"Vzz_1e21_V_per_m2": -5.39, "asymmetry": 0.76, "isotope": "61Ni", "quadrupole_coupling_size_MHz": 21.1, "highest_NQR_line_MHz": 11.5}, "Ni2": {"Vzz_1e21_V_per_m2": -4.62, "asymmetry": 0.05, "isotope": "61Ni", "quadrupole_coupling_size_MHz": 18.1, "highest_NQR_line_MHz": 9.06}, "Ni3": {"Vzz_1e21_V_per_m2": 2.85, "asymmetry": 0.59, "isotope": "61Ni", "quadrupole_coupling_size_MHz": 11.2, "highest_NQR_line_MHz": 5.9}, "P1": {"Vzz_1e21_V_per_m2": 2.42, "asymmetry": 0.88}, "P2": {"Vzz_1e21_V_per_m2": -1.58, "asymmetry": 0.75}, "P3": {"Vzz_1e21_V_per_m2": -3.0, "asymmetry": 0.99}, "O1": {"Vzz_1e21_V_per_m2": 6.29, "asymmetry": 0.39, "isotope": "17O", "quadrupole_coupling_size_MHz": 3.89, "highest_NQR_line_MHz": 1.14}, "O2": {"Vzz_1e21_V_per_m2": 9.22, "asymmetry": 0.6, "isotope": "17O", "quadrupole_coupling_size_MHz": 5.71, "highest_NQR_line_MHz": 1.61}, "O3": {"Vzz_1e21_V_per_m2": 9.36, "asymmetry": 0.51, "isotope": "17O", "quadrupole_coupling_size_MHz": 5.8, "highest_NQR_line_MHz": 1.66}, "O4": {"Vzz_1e21_V_per_m2": 10.6, "asymmetry": 0.19, "isotope": "17O", "quadrupole_coupling_size_MHz": 6.55, "highest_NQR_line_MHz": 1.95}, "O5": {"Vzz_1e21_V_per_m2": 9.2, "asymmetry": 0.7, "isotope": "17O", "quadrupole_coupling_size_MHz": 5.7, "highest_NQR_line_MHz": 1.58}, "O6": {"Vzz_1e21_V_per_m2": 9.0, "asymmetry": 0.03, "isotope": "17O", "quadrupole_coupling_size_MHz": 5.57, "highest_NQR_line_MHz": 1.67}, "O7": {"Vzz_1e21_V_per_m2": 9.63, "asymmetry": 0.18, "isotope": "17O", "quadrupole_coupling_size_MHz": 5.96, "highest_NQR_line_MHz": 1.78}, "O8": {"Vzz_1e21_V_per_m2": 8.75, "asymmetry": 0.42, "isotope": "17O", "quadrupole_coupling_size_MHz": 5.42, "highest_NQR_line_MHz": 1.58}, "O9": {"Vzz_1e21_V_per_m2": 7.86, "asymmetry": 0.34, "isotope": "17O", "quadrupole_coupling_size_MHz": 4.87, "highest_NQR_line_MHz": 1.43}}}, "structure": {"cell": {"a": 9.496, "b": 16.249, "c": 6.147}, "sites": [["K", "4g", 0.2009, 0.0331, 0], ["Ni", "4g", 0.0342, 0.5923, 0], ["Ni", "4g", 0.4892, 0.6426, 0], ["Ni", "8h", 0.2485, 0.796, 0.2495], ["P", "4g", 0.0468, 0.2206, 0], ["P", "4g", 0.2946, 0.4636, 0], ["P", "4g", 0.4598, 0.1625, 0], ["O", "4g", 0.1091, 0.3109, 0], ["O", "4g", 0.1147, 0.7741, 0], ["O", "4g", 0.1348, 0.4797, 0], ["O", "4g", 0.3657, 0.546, 0], ["O", "4g", 0.3781, 0.8259, 0], ["O", "4g", 0.3877, 0.2521, 0], ["O", "8h", 0.0886, 0.6172, 0.2988], ["O", "8h", 0.1069, 0.1829, 0.2088], ["O", "8h", 0.159, 0.9097, 0.3015]], "relaxed_in": "r²SCAN+U (U = 2.4 eV on Ni)", "starting_structure": "a calculated one from the Materials Project"}, "ground_state": {"method": "r²SCAN+U", "program": "our DFT code", "energy_above_hull_meV_per_atom": 6, "magnetic_order": "ferrimagnetic"}, "notes_on_the_results": {"notes": ["The gradient at Ni1, Ni2 and Ni3 is less sure than the known error says. In our repeats of gradients over 0.3 × 10²¹ V/m² that passed our other checks, our DFT code's and VASP's sizes differed by over a quarter at 17 of 48 sites of Ni and 12 of 44 of Ir, against 4% of all others.", "Where the asymmetry is near 1, Vzz's sign and axis say little."]}, "run_times": {"this_property": ["Our DFT code, r²SCAN+U single point with electric field gradients (80 atoms, 40 k-points, spin-polarised): 5.0 min on 16 vCPUs (Intel Xeon)."]}}